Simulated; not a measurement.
{"formula": "MgMnAu2", "space_group": "P4/mmm", "property": "relaxed structure and formation energy", "method": {"name": "r²SCAN", "program": "our DFT code", "known_error": "On magnetic metals in our tests, it missed measured formation enthalpies by 0.08 eV per atom and volumes by 2% on average. Its competing phases and elements may have used any of our builds. Put on one zero, their energies agreed within 0.13 meV per atom in nine of ten, but about one magnetic run in fifty ended in another state."}, "notes": ["A learned potential took the relaxation's first steps, and DFT finished it. No distortion of lower symmetry was looked for, except any that an order of spins or orbitals brings, so the crystal may be unstable against one.", "The values with spin–orbit coupling rest on a further run, with no atom moved and the spins started along c. All the others leave it out. In our tests on six compounds, our DFT code and VASP differed by 0.01 eV per atom on average in the coupling's effect on the formation energy.", "The hull is built from a list of measured and predicted phases of these elements, in the same method. Most of those were relaxed by a learned potential and then loosely by DFT, which in a few left the potential's cell as it was.", "In our tests the cohesive energies of 22 transition metals missed by 0.4 eV per atom on average, and a compound carries its elements' errors in proportion.", "The states at the Fermi level are averaged over about 0.1 eV.", "The formation energy is relative to hcp Mg, antiferromagnetic δ-Mn (lower in r²SCAN than its usual form) and fcc Au.", "r²SCAN can give a metal moments that are too large, or that the real one lacks, and can choose the wrong order."], "caution": "Some of these results are doubtful; see the notes after them.", "structure": {"cell": {"a": 3.246, "c": 6.467}, "sites": [["Mg", "1a", 0, 0, 0], ["Mn", "1b", 0, 0, 0.5], ["Au", "2h", 0.5, 0.5, 0.2575]], "relaxed_in": "r²SCAN", "before_relaxation": {"source": "a calculated one from the Alexandria database", "space_group": "P4/mmm", "cell": {"a": 3.297, "c": 6.376}, "sites": [["Mg", "1a", 0, 0, 0], ["Mn", "1b", 0, 0, 0.5], ["Au", "2h", 0.5, 0.5, 0.2592]]}}, "values": {"formation_energy_eV_per_atom": -0.455, "energy_above_hull_meV_per_atom": 23, "cohesive_energy_eV_per_atom": 3.4, "band_gap_eV": 0.0, "states_at_fermi_level_per_eV_per_atom": 0.35, "unenhanced_sommerfeld_coefficient_mJ_per_K2_per_mol_of_atoms": 0.82, "density_g_per_cm3": 11.53, "volume_Å3_per_atom": 17.03, "magnetic_order": "ferromagnetic", "kind_of_order_is_decided_in_this_method": false, "net_moment_μB_per_formula_unit": 4.39, "formation_energy_with_spin_orbit_eV_per_atom": -0.468, "band_gap_with_spin_orbit_eV": 0.0, "states_at_fermi_level_with_spin_orbit_per_eV_per_atom": 0.34, "dimensions_of_bonding": 3, "is_polar": false, "nearest_neighbours_Å": {"Mn–Au": 2.78, "Mg–Au": 2.84}, "neighbours": {"Mg": "8 Au at 2.84 Å, 2 Mn at 3.23 Å and 4 Mg at 3.25 Å", "Mn": "8 Au at 2.78 Å, 2 Mg at 3.23 Å and 4 Mn at 3.25 Å", "Au": "4 Mn at 2.78 Å, 4 Mg at 2.84 Å and 6 Au (1 at 3.14, 4 at 3.25 and 1 at 3.33 Å)"}, "lowest_mixture_of_other_formulas": [{"formula": "MgAu", "space_group": "Pm-3m", "share_of_atoms": 0.5, "formation_energy_eV_per_atom": -0.61, "structure_is_from": "the Materials Project"}, {"formula": "MnAu", "space_group": "P4/mmm", "share_of_atoms": 0.5, "formation_energy_eV_per_atom": -0.345, "structure_is_from": "the Materials Project"}], "energy_above_that_mixture_meV_per_atom": 23}, "notes_on_the_results": {"notes": ["Another structure of this formula, one built by analogy with a form of MnAu₂Zn, in space group Fm-3m, lies 1 meV per atom below the crystal, which counts as a tie, and has nearly the same volume.", "The magnetic order is undecided, since the lowest states are too close to rank with confidence."]}, "run_times": {"relaxation_and_ground_state": ["The learned potential PET-OMat, first guess at the structure, which DFT may not use (4 atoms): 11 s on 4 vCPUs (AMD EPYC).", "Our DFT code, r²SCAN single point, 10 runs (spin-polarised): from 8 s (4 atoms, 128 k-points) to 48 s (8 atoms, 400 k-points, light settings) on 4 vCPUs (Intel Xeon), summing to 3.6 min.", "Our DFT code, r²SCAN single point, 4 runs (spin-polarised): from 19 s (8 atoms, 1,536 k-points) to 1.9 min (16 atoms, 768 k-points) on 16 vCPUs (Intel Xeon), summing to 3.0 min.", "Our DFT code, r²SCAN relaxation (4 atoms, 512 k-points, spin-polarised, 7 steps): 24 s on 4 vCPUs (Intel Xeon).", "Our DFT code, r²SCAN relaxation, 3 runs (spin-polarised): from 25 s (4 atoms, 3,072 k-points, 6 steps) to 2.7 min (16 atoms, 768 k-points, 5 steps) on 16 vCPUs (Intel Xeon), summing to 4.1 min.", "Our DFT code, r²SCAN single point with band energies (4 atoms, 3,072 k-points, bands at 269 k-points, spin-polarised): 7 s on 16 vCPUs (AMD EPYC).", "Our DFT code, r²SCAN single point with density of states (4 atoms, 2,000 k-points, spin-polarised): 52 s on 4 vCPUs (Intel Xeon).", "Our DFT code, r²SCAN+SOC single point with density of states (4 atoms, 2,000 k-points): 34 s on 16 vCPUs (Intel Xeon).", "Together these used 2.4 vCPU-hours."]}}